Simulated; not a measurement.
{"formula": "Ge", "space_group": "Fd-3m", "property": "the gap and the moments in a hybrid functional", "method": {"name": "a hybrid functional, starting from the crystal as relaxed in r²SCAN", "program": "dft", "settings": {"hybrid": "B3LYP"}, "run_in": "B3LYP", "as_run": ["The DFT code calculated the crystal as relaxed in r²SCAN, with no atom moved, in B3LYP, which has 20% exact exchange at every range, with parameters fitted to molecules."], "in_general": "Bands and any moments are made self-consistent in the hybrid from the ground state's magnetic order, with atoms held and without spin–orbit coupling. The less a crystal screens, the more exact exchange it needs. In our tests against 125 nonmagnetic solids' measured gaps, HSE06 was mostly nearer where PBE0 gave under 5 eV, which averaged 0.5 too wide. PBE0 was nearer above. Beyond 6.5 eV both fell short. The DFT code gives the levels and the moments, and our own scripts find the band edges among them."}, "notes": ["The DFT code calculated the crystal as relaxed in r²SCAN, with no atom moved, in B3LYP, which has 20% exact exchange at every range, with parameters fitted to molecules."], "structure": {"origin_choice": 2, "cell": {"a": 5.673}, "sites": [["Ge", "8a", 0.125, 0.125, 0.125]], "relaxed_in": "r²SCAN", "starting_structure": "a measured one from the Crystallography Open Database"}, "values": {"band_gap_by_B3LYP_in_eV": 0.77}, "notes_on_the_results": {"notes": ["Band gap (B3LYP): 0.77 eV, direct, at Γ. r²SCAN's own gap is 0.37 eV, and direct."]}, "run_times": {"this_calculation": ["B3LYP single point (2 atoms, 7×7×7 k-mesh): 5 s on 16 vCPUs (Intel Xeon).", "B3LYP single point with band energies (2 atoms, 7×7×7 k-mesh, bands at 3 k-points): 9 s on 16 vCPUs (Intel Xeon).", "Together these used 3.7 vCPU-minutes."]}}